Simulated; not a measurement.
{"formula": "Fe2Co3Si", "space_group": "Cmmm", "property": "optical response and colour of a metal", "method": {"name": "r²SCAN", "program": "dft", "known_error": "In our tests on 21 metals, its reflectance near 633 nm missed the measured one by 4 percentage points in the median, but by 19 to 28 in copper, TiN and AuAl₂, and in an earlier test by 38 in VN."}, "notes": ["The spectrum is that of independent particles, without local fields or spin–orbit coupling. The free electrons' damping isn't calculated, but taken as 0.1 eV. The transitions between bands are smeared by 0.1 eV, and their lifetimes, which would smooth peaks and dips, are left out.", "A reflectance is a flat surface's at normal incidence, and the colour is that of its mirror reflection in daylight. They and ε are means over polarisations. The film is free-standing and has that mean ε, and the sunlight is AM1.5G. The sphere is far smaller than the wavelength, and a value for a range is a mean over photon energy. The dip is the lowest clear local minimum from 390 to 750 nm, and its place is only rough.", "These are the figures of the magnetic order that is given, and can change much with that order. The plasma energy and colour can be far off if the moments are false.", "The lowest plasmon is taken as the first energy at which ε₁ rises through zero with an ε₂ under 2, or under 5 if that zero is sharp. The strongest peak of energy loss can lie far higher. Over 8 eV ε₁ often grazes zero, so the plasmon can be many eV wide, and another zero could have counted. Its energy hasn't been tested against measurement.", "The remaining notes are on the crystal's structure and ground state.", "r²SCAN puts the magnetic metals Cr, Fe and Co too low in energy beside many of their compounds, so one that has been made can seem unstable, most of all where that element is among its competing phases.", "r²SCAN can give a metal moments that are too large, or that the real one lacks, and can choose the wrong order."], "values": {"unscreened_plasma_energy_of_free_electrons_eV": 5.27, "polarisation_of_plasmon_and_onset": "none, as they are those of the mean ε", "lowest_plasmon_eV": 18.13, "interband_onset_eV": null, "reflectance_percent": {"450 nm": 52, "550 nm": 50, "633 nm": 52, "650 nm": 52}, "permittivity_at_633_nm": {"ε1": 3.0, "ε2": 21}, "dip_in_reflectance": {"wavelength_nm": 570, "reflectance_percent": 49}, "interband_ε2": {"0.5 eV": 48, "0.75 eV": 28, "1 eV": 15, "1.25 eV": 15, "1.5 eV": 23, "2 eV": 20, "3 eV": 17, "5 eV": 6.5}, "colour_CIELAB": {"L*": 77, "a*": 0, "b*": -1, "C*": 1}, "sunlight_absorbed_by_an_opaque_piece_percent": 43, "daylight_through_a_10_nm_film_percent": 22, "width_of_hyperbolic_range_eV": 0.0, "absorption_of_a_small_sphere_in_water_um2_per_um3": {"400 to 700 nm": 12, "700 to 1350 nm": 6.2}, "mean_interband_ε2_from_800_to_2500_nm": 24}, "structure": {"cell": {"a": 3.97, "b": 11.923, "c": 2.83}, "sites": [["Fe", "4i", 0, 0.3337, 0], ["Co", "2c", 0.5, 0, 0.5], ["Co", "4j", 0, 0.1653, 0.5], ["Si", "2a", 0, 0, 0]], "relaxed_in": "r²SCAN", "starting_structure": "a calculated one from the Alexandria database"}, "ground_state": {"method": "r²SCAN", "program": "dft", "energy_above_hull_meV_per_atom": 43, "magnetic_order": "ferromagnetic"}, "notes_on_the_results": {"notes": ["The free electrons' plasma energy is 5.27 eV (5.2 along a, 5.3 along b and 5.3 along c). The mean ε₁ first rises through zero at 1.20 eV, but with an ε₂ of 16 that is too damped to count as a plasmon. The lowest zero that is sharp, or has little loss, is the plasmon at 18.13 eV.", "Up to 8 eV, the mean ε₂ of the transitions between bands has local peaks of 23 at 1.6 eV and 7.8 at 7.0 eV. It is already over 1 at 0.3 eV, the lowest energy that is looked at, so no onset is given. A clear window, in which it stays under 1 just above the plasmon, is looked for only where the plasmon lies under 5 eV.", "At 633 nm, depending on the polarisation, it reflects 54% along a, 54% along b and 49% along c, a contrast of 4 points by the unrounded values.", "Between 0.5 and 5 eV, a small sphere of it in water absorbs with its most prominent peak at 1.17 eV, where its cross-section for each volume is 7.4 μm² per μm³ and ε is −5.4 + 14i for the polarisation that absorbs most. By 5 eV that cross-section has risen further, to 77. The sphere's plasmon needs ε₁ near −3.5 and a small ε₂.", "From 5.39 eV to 6.56 eV, ε₁ is negative for one polarisation and positive for another, and that is the widest of several such stretches. But to count as hyperbolic it has to be larger in size than ε₂ in both, and no such range is 0.05 eV wide. Within that stretch it comes nearest at 5.55 eV, where ε is −0.78 + 6.7i along a, −0.82 + 6.1i along b and 0.70 + 5.0i along c."]}, "run_times": {"this_property": ["r²SCAN single point with independent-particle optics (6 atoms, 1,296 k-points, 48 empty bands, spin-polarised): 21 min on 4 vCPUs (AMD EPYC)."]}}